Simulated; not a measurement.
{"formula": "K2PdF6", "space_group": "P-3m1", "property": "infrared spectrum", "method": {"name": "r²SCAN, from the harmonic vibrations at Γ and the Born charges", "program": "dft", "known_error": "In our tests of r²SCAN on 200 measured infrared and Raman lines of 41 crystals, half of the frequencies were within 1.6% and nine in ten within 7%, soft ones worst, but no intensity was compared with a measurement."}, "notes": ["By symmetry, the optical modes are 3A1g + 4Eg, seen in Raman spectra alone; 3A2u + 4Eu, seen in infrared spectra alone; and A1u + A2g, seen in neither.", "Only a few kinds of bond are examined in naming a mode's motion, so it may also stretch others.", "The lines are at their harmonic, transverse frequencies. Stability away from Γ wasn't calculated. Intensities are areas, averaged over directions and for a mole of the formula as it's written. A relative one has the largest as 100, and is null where symmetry forbids the line. Brackets give the direction of the field that is absorbed. Only the main shares of the kinetic energy are given.", "The remaining notes are on the crystal's structure and ground state.", "In our tests on compounds of Rh, Ir, Pd, Pt or Au with oxygen or a halogen, the gap in r²SCAN was typically 30 to 50% narrower than HSE06's, which may itself be too wide."], "caution": "The crystal's structure or ground state is in some doubt; see the notes after the results.", "structure": {"cell": {"a": 5.709, "c": 4.616}, "sites": [["K", "2d", "1/3", "2/3", 0.2835], ["Pd", "1a", 0, 0, 0], ["F", "6i", 0.1627, 0.8373, 0.7736]], "relaxed_in": "r²SCAN", "starting_structure": "a calculated one from the Materials Project"}, "values": {"infrared_active_lines": 7, "strongest_line_cm-1": 587, "its_intensity_km_per_mol": 708, "total_intensity_km_per_mol": 1370, "highest_polar_longitudinal_frequency_cm-1": 634, "lines": [{"frequency_cm-1": 71, "symmetry": "A2g", "relative_intensity": null, "raman_active": false, "kinetic_energy": "F 100%", "motion": "turns PdF₆ groups"}, {"frequency_cm-1": 91, "symmetry": "Eg", "relative_intensity": null, "raman_active": true, "kinetic_energy": "F 99%", "motion": "turns PdF₆ groups"}, {"frequency_cm-1": 101, "symmetry": "A2u (∥ c)", "relative_intensity": 13, "raman_active": false, "kinetic_energy": "K 74%"}, {"frequency_cm-1": 108, "symmetry": "A1g", "relative_intensity": null, "raman_active": true, "kinetic_energy": "K 100%"}, {"frequency_cm-1": 123, "symmetry": "Eu (⊥ c)", "relative_intensity": 34, "raman_active": false, "kinetic_energy": "K 74%"}, {"frequency_cm-1": 129, "symmetry": "Eg", "relative_intensity": null, "raman_active": true, "kinetic_energy": "K 99%"}, {"frequency_cm-1": 232, "symmetry": "Eg", "relative_intensity": null, "raman_active": true, "kinetic_energy": "F 100%", "motion": "bends PdF₆ groups"}, {"frequency_cm-1": 242, "symmetry": "Eu (⊥ c)", "relative_intensity": 0, "raman_active": false, "kinetic_energy": "F 100%", "motion": "bends PdF₆ groups"}, {"frequency_cm-1": 248, "symmetry": "A1g", "relative_intensity": null, "raman_active": true, "kinetic_energy": "F 100%", "motion": "bends PdF₆ groups"}, {"frequency_cm-1": 251, "symmetry": "A1u", "relative_intensity": null, "raman_active": false, "kinetic_energy": "F 100%", "motion": "bends PdF₆ groups"}, {"frequency_cm-1": 268, "symmetry": "A2u (∥ c)", "relative_intensity": 3, "raman_active": false, "kinetic_energy": "F 78%, Pd 22%", "motion": "bends PdF₆ groups"}, {"frequency_cm-1": 291, "symmetry": "Eu (⊥ c)", "relative_intensity": 3, "raman_active": false, "kinetic_energy": "F 81%, Pd 19%", "motion": "bends PdF₆ groups"}, {"frequency_cm-1": 538, "symmetry": "Eg", "relative_intensity": null, "raman_active": true, "kinetic_energy": "F 100%", "motion": "stretches Pd–F antisymmetrically"}, {"frequency_cm-1": 567, "symmetry": "A1g", "relative_intensity": null, "raman_active": true, "kinetic_energy": "F 100%", "motion": "stretches Pd–F symmetrically"}, {"frequency_cm-1": 587, "symmetry": "Eu (⊥ c)", "relative_intensity": 100, "raman_active": false, "kinetic_energy": "F 67%, Pd 33%", "motion": "stretches Pd–F antisymmetrically"}, {"frequency_cm-1": 591, "symmetry": "A2u (∥ c)", "relative_intensity": 40, "raman_active": false, "kinetic_energy": "F 72%, Pd 28%", "motion": "stretches Pd–F antisymmetrically"}]}, "ground_state": {"method": "r²SCAN", "program": "dft", "energy_above_hull_meV_per_atom": 0, "magnetic_order": "none"}, "notes_on_the_results": {"notes": ["The Born charges, as means over directions and each element's atoms, are 1.27 for K, 2.66 for Pd and −0.87 for F. A line's dipole needn't follow from the mean Born charges, since their principal values run from −1.59 to −0.50 for F.", "The remaining notes are on the crystal's structure and ground state.", "Learned potentials relaxed some other structures of this formula and put them higher, and DFT didn't calculate them, so one may still be lower."]}, "run_times": {"this_property": ["r²SCAN DFPT Γ-point phonons, permittivity and Born charges with their ground state (9 atoms, 150 k-points, further k-points of its own for the field's response): 18 s on 16 vCPUs (AMD EPYC)."]}}